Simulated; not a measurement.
{"formula": "Ca2Pt4ZnGe3", "space_group": "P-4m2", "property": "electric field gradients and quadrupole couplings", "method": {"name": "r²SCAN", "program": "dft", "known_error": "These runs use's own PAW data, which differ from the ground state's."}, "notes": ["The gradients are for atoms at rest. Vzz is the tensor's principal value of largest size. A coupling is the size of eQVzz/h, for the isotope's tabulated quadrupole moment Q (Stone, IAEA, INDC(NDS)-0833, 2021). A site's number counts its element's sites in the structure's order.", "Spin–orbit coupling is left out, which can move the gradients at and beside Pt. In our tests it moved some heavy elements' by next to nothing, and Bi's in Bi₂Se₃ by over half."], "caution": "Some of these results are doubtful; see the notes after them.", "structure": {"cell": {"a": 4.239, "c": 10.352}, "sites": [["Ca", "2g", 0, 0.5, 0.2526], ["Pt", "1a", 0, 0, 0], ["Pt", "1b", 0.5, 0.5, 0], ["Pt", "2g", 0, 0.5, 0.6336], ["Zn", "1c", 0.5, 0.5, 0.5], ["Ge", "1d", 0, 0, 0.5], ["Ge", "2g", 0, 0.5, 0.8677]], "relaxed_in": "r²SCAN", "starting_structure": "a calculated one from the Alexandria database"}, "values": {"sites": {"Ca": {"Vzz_1e21_V_per_m2": 0.95, "asymmetry": 0.07, "isotope": "43Ca", "quadrupole_coupling_size_MHz": 0.936, "highest_NQR_line_MHz": 0.2}, "Pt1": {"Vzz_1e21_V_per_m2": 4.71, "asymmetry": 0.0, "Vzz_axis": "along c"}, "Pt2": {"Vzz_1e21_V_per_m2": 3.84, "asymmetry": 0.0, "Vzz_axis": "along c"}, "Pt3": {"Vzz_1e21_V_per_m2": 18.3, "asymmetry": 0.12, "Vzz_axis": "at right angles to c"}, "Zn": {"Vzz_1e21_V_per_m2": 1.06, "asymmetry": 0.0, "isotope": "67Zn", "quadrupole_coupling_size_MHz": 3.13, "highest_NQR_line_MHz": 0.938}, "Ge1": {"Vzz_1e21_V_per_m2": -3.12, "asymmetry": 0.0, "isotope": "73Ge", "quadrupole_coupling_size_MHz": 14.8, "highest_NQR_line_MHz": 2.46}, "Ge2": {"Vzz_1e21_V_per_m2": -4.29, "asymmetry": 0.18, "isotope": "73Ge", "quadrupole_coupling_size_MHz": 20.3, "highest_NQR_line_MHz": 3.38}}}, "ground_state": {"method": "r²SCAN", "program": "dft", "energy_above_hull_meV_per_atom": 0, "magnetic_order": "none"}, "notes_on_the_results": {"notes": ["By Löwdin's projections in the DFT code, Pt1's d orbitals hold 9.02 electrons, and dxy + dx²−y² − (dxz + dyz)/2 − dz² is −0.06, with z along the axis of Vzz; Pt2's d orbitals hold 9.02 electrons, and dxy + dx²−y² − (dxz + dyz)/2 − dz² is −0.04, with z along the axis of Vzz; Pt3's d orbitals hold 9.12 electrons, and dxy + dx²−y² − (dxz + dyz)/2 − dz² is −0.10, with z along the axis of Vzz. These counts move charge from anions to cations, so they compare only between sites with like neighbours, and to about 0.03 electron. A positive imbalance makes Vzz more positive, but uneven p orbitals, which aren't counted, often outweigh it.", "The gradient at Pt1, Pt2 and Pt3 is what is left of large parts that cancel.", "At Ca, Zn, Ge1 and Ge2, a coarser mesh of k-points may change the gradient by up to a quarter, or by 0.04 × 10²¹ V/m² where it is small.", "We haven't compared a gradient at Pt1, Pt2 and Pt3 with measurement, so the known error doesn't cover it."]}, "run_times": {"this_property": ["r²SCAN single point with electric field gradients (10 atoms, 2,250 k-points): 2.0 min on 4 vCPUs (Intel Xeon).", "r²SCAN single point with electric field gradients on a coarser k-mesh as a check (10 atoms, 968 k-points): 78 s on 4 vCPUs (Intel Xeon).", "r²SCAN single point (10 atoms, 486 k-points): 45 s on 4 vCPUs (AMD EPYC).", "Together these used 16 vCPU-minutes."]}}